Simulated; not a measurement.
{"formula": "Sc3MgAg2", "space_group": "P4/mmm", "property": "optical response and colour of a metal", "method": {"name": "r²SCAN", "program": "dft", "known_error": "In our tests on 21 metals, its reflectance near 633 nm missed the measured one by 4 percentage points in the median, but by 19 to 28 in copper, TiN and AuAl₂, and in an earlier test by 38 in VN."}, "notes": ["The spectrum is that of independent particles, without local fields or spin–orbit coupling. The free electrons' damping isn't calculated, but taken as 0.1 eV. The transitions between bands are smeared by 0.1 eV, and their lifetimes, which would smooth peaks and dips, are left out.", "A reflectance is a flat surface's at normal incidence, and the colour is that of its mirror reflection in daylight. They and ε are means over polarisations. The film is free-standing and has that mean ε, and the sunlight is AM1.5G. The sphere is far smaller than the wavelength, and a value for a range is a mean over photon energy.", "r²SCAN puts the filled d bands of Ag too high, so any transitions from them begin too low, in a true metal by some tenths of an eV.", "The lowest plasmon is taken as the first energy at which ε₁ rises through zero with an ε₂ under 2, or under 5 if that zero is sharp. The strongest peak of energy loss can lie far higher. Over 8 eV ε₁ often grazes zero, so the plasmon can be many eV wide, and another zero could have counted. Its energy hasn't been tested against measurement."], "values": {"unscreened_plasma_energy_of_free_electrons_eV": 4.22, "least_unscreened_plasma_energy_over_polarisations_eV": 3.8, "polarisation_of_plasmon_and_onset": "across c", "lowest_plasmon_eV": 11.53, "interband_onset_eV": null, "reflectance_percent": {"450 nm": 41, "550 nm": 46, "633 nm": 52, "650 nm": 53}, "permittivity_at_633_nm": {"ε1": -3.7, "ε2": 11}, "interband_ε2": {"0.5 eV": 47, "0.75 eV": 22, "1 eV": 16, "1.25 eV": 16, "1.5 eV": 14, "2 eV": 10, "3 eV": 6.9, "5 eV": 5.9}, "plasmonic_quality_−ε1/ε2_at_633_nm": 0.33, "colour_CIELAB": {"L*": 75, "a*": 0, "b*": 6, "C*": 6}, "sunlight_absorbed_by_an_opaque_piece_percent": 43, "daylight_through_a_10_nm_film_percent": 40, "width_of_hyperbolic_range_eV": 0.0, "absorption_of_a_small_sphere_in_water_um2_per_um3": {"400 to 700 nm": 28, "700 to 1350 nm": 8.7}, "mean_interband_ε2_from_800_to_2500_nm": 20}, "structure": {"cell": {"a": 3.445, "c": 10.655}, "sites": [["Sc", "1a", 0, 0, 0], ["Sc", "2g", 0, 0, 0.3156], ["Mg", "1d", 0.5, 0.5, 0.5], ["Ag", "2h", 0.5, 0.5, 0.1643]], "relaxed_in": "r²SCAN", "starting_structure": "a calculated one from the Alexandria database"}, "ground_state": {"method": "r²SCAN", "program": "dft", "energy_above_hull_meV_per_atom": 10, "magnetic_order": "none"}, "notes_on_the_results": {"notes": ["The free electrons' plasma energy is 4.22 eV (4.4 across c and 3.8 along c). The plasmon is given for light polarised across c, where the crystal conducts best. That polarisation's ε₁ first rises through zero at 3.33 eV, but with an ε₂ of 6.6 that is too damped to count as a plasmon. The lowest zero that is sharp, or has little loss, is the plasmon at 11.53 eV.", "Up to 8 eV, the mean ε₂ of the transitions between bands has a local peak of 11 at 6.0 eV. For light polarised across c, the ε₂ of the transitions between bands is already over 1 at 0.3 eV, the lowest energy that is looked at, so no onset is given. A clear window, in which it stays under 1 just above the plasmon, is looked for only where the plasmon lies under 5 eV.", "At 633 nm, depending on the polarisation, it reflects 49% across c and 56% along c, a contrast of 7 points.", "Between 0.5 and 5 eV, a small sphere of it in water absorbs with its most prominent peak at 3.84 eV, where its cross-section for each volume is 67 μm² per μm³ and ε is −1.3 + 4.9i for the polarisation that absorbs most. The sphere's plasmon needs ε₁ near −3.5 and a small ε₂.", "From 2.85 eV to 3.33 eV, ε₁ is negative for one polarisation and positive for another. But to count as hyperbolic it has to be larger in size than ε₂ in both, and no such range is 0.05 eV wide. Within that stretch it comes nearest at 3.06 eV, where ε is −0.77 + 7.1i across c and 0.68 + 6.5i along c."]}, "run_times": {"this_property": ["r²SCAN single point with independent-particle optics (6 atoms, 486 k-points, 95 bands, k·p interpolation between the k-points): 45 s on 4 vCPUs (AMD EPYC)."]}}